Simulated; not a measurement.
{"formula": "K3FeV2O8", "space_group": "P-3m1", "property": "effective masses", "method": {"name": "r²SCAN+U without spin–orbit coupling or phonons, as the bare bands' conductivity masses, averaged over each edge's carriers at 300 K", "program": "The DFT code and BoltzTraP2 26.3.1", "known_error": "We have no test on magnets, whose masses depend strongly on the functional and the U."}, "notes": ["A carrier's mass is the harmonic mean over directions.", "The distance to the next band is the least at one k-point, among the states within 0.1 eV of the edge.", "A density-of-states mass is that of one band with both spins which would hold as many carriers.", "The moments are held in their order, which a real crystal may have lost at 300 K. Another order, even of nearly the same energy, can halve or double a heavy mass.", "These masses can depend strongly on the U, and with the same U two codes differed by a quarter in one of our tests. Real carriers in such a crystal may hop as small polarons, which are left out.", "The remaining notes are on the crystal's structure and ground state.", "In our tests on oxides, the gap in r²SCAN with a U missed measured ones by 0.5 eV on average, and was about as often too wide as too narrow.", "r²SCAN+U can choose the wrong magnetic order, or give one to a crystal that really has none."], "caution": "The crystal's structure or ground state is in some doubt; see the notes after the results.", "values": {"electron_mass_mₑ": 2.3, "electron_masses_by_direction_mₑ": {"in the ab plane": 1.7, "along c": 12}, "electron_density_of_states_mass_mₑ": 2.5, "effective_density_of_conduction_states_at_300_K_per_cm3": 1e+20, "conduction_bottom_at": "Γ", "distance_to_the_next_conduction_band_of_its_spin_eV": 0.0, "distance_to_the_conduction_bottom_of_the_other_spin_eV": 1.61, "hole_mass_mₑ": 2.8, "hole_masses_by_direction_mₑ": {"in the ab plane": 2.7, "along c": 3.0}, "hole_density_of_states_mass_mₑ": 5.3, "effective_density_of_valence_states_at_300_K_per_cm3": 3.1e+20, "valence_top_at": "M", "distance_to_the_next_valence_band_of_its_spin_eV": 0.0, "distance_to_the_valence_top_of_the_other_spin_eV": 0.09}, "structure": {"cell": {"a": 5.654, "c": 7.372}, "sites": [["K", "1a", 0, 0, 0], ["K", "2d", "1/3", "2/3", 0.3154], ["Fe", "1b", 0, 0, 0.5], ["V", "2d", "1/3", "2/3", 0.7437], ["O", "2d", "1/3", "2/3", 0.967], ["O", "6i", 0.1671, 0.8329, 0.662]], "relaxed_in": "r²SCAN+U (U = 2.5 eV on Fe and 1 eV on V)", "starting_structure": "a guess, made by putting other elements into another crystal's structure, and relaxing or resizing it with learned potentials"}, "ground_state": {"method": "r²SCAN+U", "program": "dft", "energy_above_hull_meV_per_atom": 0, "magnetic_order": "ferromagnetic", "kind_of_order_is_decided_in_this_method": false}, "notes_on_the_results": {"notes": ["Two bands of one spin meet at the conduction bottom, to within 5 meV.", "The remaining notes are on the crystal's structure and ground state.", "The magnetic order is undecided, since the lowest states are too close to rank with confidence.", "The gap depends on the order: in r²SCAN+U and on the same k-points, another state, with opposed spins and no net moment, has a gap that is 0.17 eV wider."]}, "run_times": {"this_property": ["r²SCAN+U single point with band energies, 6 runs (14 atoms, 288 k-points, spin-polarised): from 11 s (bands at 38 k-points) to 45 s (bands at 262 k-points) on 16 vCPUs (Intel Xeon), summing to 2.6 min.", "BoltzTraP2, band interpolation and Boltzmann transport (14 atoms, 14 bands, 493 irreducible k-points): 6 s on 4 vCPUs (AMD EPYC).", "Together these used 43 vCPU-minutes."]}}